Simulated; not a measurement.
{"material": "CuAu(101) on Li₃PO₄(010) (lithiophosphate structure)", "family": "metal films on oxides and halides", "design": {"metal": "CuAu(101)", "substrate": "Li3PO4(010)"}, "interface": "CuAu(101) on Li₃PO₄(010) (lithiophosphate structure)", "metal_structure": "L1₀", "model": "A clean film on a clean face, at 0 K. It is strained to a common cell with at least six of its atoms to a layer, and never to a smaller one or a multiple of that, even where the two lattices match, so it usually meets the face at many different sites. The work of adhesion is the work to part them, or twice the metal's surface energy if that is less. The contact angle follows from it by the Young–Dupré equation.", "method": "r²SCAN+rVV10 with PAW at 450 eV, in the DFT code. The learned potential PET-MAD searched for the face's reconstruction and the film's placing, and DFT relaxed the lowest that it found, with the ceramic's lower half held and the film's outer layers rigid. There is no dipole correction. Each material's crystal and surface energy, and an insulator's band edges, were calculated once beforehand, and aren't among this design's timed runs.", "check_against_measurements": {"summary": "The work of adhesion was compared with published wetting, mostly read at second hand (Harding 1970, Ogino 1973, Li 1992, Gladkikh 2015, and others). Nearly all is of liquid drops, whose works were divided by 0.78, the median ratio of the liquids' measured tensions to the calculated surface energies. On 46 pairs, changes were 0.73 J/m² off, against 0.84 for predicting none, but changes of substrate alone were no better than predicting none, and Fe, Co and Ni on silica came out about 1 J/m² too low. So the least change is supported only for a change of metal. A single contact angle, fitted to all pairs, does better, at 0.60. Pairs that reacted in the laboratory were left out, though some are allowed here, such as Ti on MgO. The angle was not scored, and the height and the barrier are unchecked. Three pairs that were found later, on Y₂O₃ and BaTiO₃, were missed by 0.4 to 0.6 J/m², and leave those figures nearly as they are. Only 16 of the listed crystals were compared, so the rest are unchecked, as are films of Sb, Bi and compounds.", "properties": {"work of adhesion": {"bar": "missed, with an error in a change of 0.73 J/m² where at most 0.45 was allowed, and 73% of signs right where 80% were needed", "least_change_taken_as_resolved": "0.8 J/m²"}}, "failed": {"a work of adhesion's change between two substrates": "an error in a change of 0.68 J/m², against a bar of 0.45 and 0.60 for predicting no change"}}, "warnings": ["The film is perfectly ordered, and none of its elements is let gather at a face. Its contact angle is only formal."], "work_of_adhesion_J_per_m2": 0.58, "work_to_part_J_per_m2": 0.58, "work_to_part_before_sides_relax_J_per_m2": 0.72, "work_to_part_by_PET_MAD_J_per_m2": 0.26, "given_back_as_sides_relax_J_per_m2": {"film": 0.08, "ceramic": 0.06}, "contact_angle_degrees": 126, "metal_surface_energy_J_per_m2": 1.41, "ceramic_surface_energy_mean_of_both_faces_J_per_m2": 0.69, "first_layer_above_highest_ceramic_atom_angstrom": 2.43, "first_layer_to_nearest_ceramic_atom": {"Au–Li": {"least_angstrom": 2.67, "mean_angstrom": 3.02, "film_atoms": 9, "film_atoms_near_the_least": 5, "near_means_within_angstrom": 0.35}, "Au–O": {"least_angstrom": 2.73, "mean_angstrom": 3.08, "film_atoms": 9, "film_atoms_near_the_least": 4, "near_means_within_angstrom": 0.35}, "Au–P": {"least_angstrom": 3.47, "mean_angstrom": 4.01, "film_atoms": 9, "film_atoms_near_the_least": 5, "near_means_within_angstrom": 0.35}, "Cu–Li": {"least_angstrom": 2.77, "mean_angstrom": 2.98, "film_atoms": 9, "film_atoms_near_the_least": 7, "near_means_within_angstrom": 0.35}, "Cu–O": {"least_angstrom": 2.17, "mean_angstrom": 2.93, "film_atoms": 9, "film_atoms_near_the_least": 3, "near_means_within_angstrom": 0.35}, "Cu–P": {"least_angstrom": 3.06, "mean_angstrom": 3.91, "film_atoms": 9, "film_atoms_near_the_least": 3, "near_means_within_angstrom": 0.35}}, "in_the_top_angstrom_of_a_cell_of_the_bare_face": "3 O, 3 Li and 1 P", "area_angstrom2": 116.6, "film_principal_strains": [0.0424, -0.0369], "angle_as_laid_between_film_shortest_in_plane_bond_and_face_shortest_repeat_degrees": 14.1, "k_mesh": [3, 2, 1], "electron_barrier_with_HSE06_edges_eV": 4.64, "ceramic_HSE06_gap_on_its_mesh_eV": 8.09, "barrier_range_over_the_middle_atoms_eV": 0.32, "barrier_definition": "The bulk's HSE06 conduction edge, lined up on the electrostatic potential at the slab's middle atoms, less the slab's r²SCAN+rVV10 Fermi level. The range is the span of those atoms' line-ups. That span is between single sites of a thin, relaxed slab, and isn't the mean's error. In 173 test designs the innermost atoms alone moved the mean by at most about 0.25 eV.", "bulk_HSE06_and_r2SCAN_edges_seconds_on_16_CPUs": 37, "crystals": ["Li₃PO₄ is indexed in Pmn21, with a = 6.056 Å, b = 5.193 Å, c = 4.814 Å, as DFT relaxed it. It started from the Crystallography Open Database's entry 9012500, which PET-MAD relaxed first.", "CuAu is indexed in P4/mmm, with a = 2.845 Å, c = 3.533 Å, as DFT relaxed it. It started from the Crystallography Open Database's entry 9004223, which PET-MAD relaxed first."], "structure_relaxed_by_PET_MAD": {"cell_angstrom": [[9.628, 0.0, 0.0], [0.0, 12.112, 0.0], [0.0, 0.0, 28.731]], "elements": ["Li", "Li", "Li", "Li", "Li", "Li", "Li", "Li", "O", "O", "O", "O", "O", "O", "O", "O", "O", "O", "O", "O", "P", "P", "P", "P", "Li", "Li", "Li", "Li", "O", "O", "O", "O", "O", "O", "O", "O", "Li", "Li", "Li", "Li", "P", "P", "P", "P", "O", "O", "O", "O", "O", "O", "O", "O", "O", "O", "O", "O", "Li", "Li", "Li", "Li", "Li", "Li", "Li", "Li", "Li", "Li", "Li", "Li", "Li", "Li", "Li", "Li", "O", "O", "O", "O", "O", "O", "O", "O", "O", "O", "O", "O", "P", "P", "P", "P", "Li", "Li", "Li", "Li", "O", "O", "O", "O", "O", "O", "O", "O", "Li", "Li", "Li", "Li", "P", "P", "P", "P", "O", "O", "O", "O", "O", "O", "O", "O", "O", "O", "O", "O", "Li", "Li", "Li", "Li", "Li", "Li", "Li", "Li", "Cu", "Cu", "Cu", "Cu", "Cu", "Cu", "Cu", "Cu", "Cu", "Au", "Au", "Au", "Au", "Au", "Au", "Au", "Au", "Au", "Cu", "Cu", "Cu", "Cu", "Cu", "Cu", "Cu", "Cu", "Cu", "Au", "Au", "Au", "Au", "Au", "Au", "Au", "Au", "Au", "Cu", "Cu", "Cu", "Cu", "Cu", "Cu", "Cu", "Cu", "Cu", "Au", "Au", "Au", "Au", "Au", "Au", "Au", "Au", "Au", "Cu", "Cu", "Cu", "Cu", "Cu", "Cu", "Cu", "Cu", "Cu", "Au", "Au", "Au", "Au", "Au", "Au", "Au", "Au", "Au"], "positions_angstrom": [[0.079, 1.494, 5.554], [0.079, 7.551, 5.554], [4.893, 1.494, 5.554], [4.893, 7.551, 5.554], [0.078, 4.559, 5.559], [0.078, 10.615, 5.559], [4.892, 4.559, 5.559], [4.892, 10.615, 5.559], [1.936, 1.28, 5.5], [1.936, 7.336, 5.5], [6.75, 1.28, 5.5], [6.75, 7.336, 5.5], [1.937, 4.775, 5.501], [1.937, 10.831, 5.501], [6.751, 4.775, 5.501], [6.751, 10.831, 5.501], [3.994, 0.001, 6.161], [3.994, 6.057, 6.161], [8.808, 0.001, 6.161], [8.808, 6.057, 6.161], [2.44, 12.112, 6.186], [2.44, 6.056, 6.186], [7.254, 12.112, 6.186], [7.254, 6.056, 6.186], [2.407, 3.028, 6.254], [2.407, 9.084, 6.254], [7.221, 3.028, 6.254], [7.221, 9.084, 6.254], [4.375, 3.028, 6.551], [4.375, 9.084, 6.551], [9.189, 3.028, 6.551], [9.189, 9.084, 6.551], [1.975, 12.112, 7.674], [1.975, 6.055, 7.674], [6.789, 12.112, 7.674], [6.789, 6.055, 7.674], [0.003, 12.112, 7.948], [0.003, 6.056, 7.948], [4.818, 12.112, 7.948], [4.818, 6.056, 7.948], [0.051, 3.028, 8.024], [0.051, 9.084, 8.024], [4.865, 3.028, 8.024], [4.865, 9.084, 8.024], [1.588, 3.029, 8.049], [1.588, 9.085, 8.049], [6.402, 3.029, 8.049], [6.402, 9.085, 8.049], [4.346, 1.761, 8.741], [4.346, 7.818, 8.741], [9.16, 1.761, 8.741], [9.16, 7.818, 8.741], [4.346, 4.295, 8.741], [4.346, 10.351, 8.741], [9.16, 4.295, 8.741], [9.16, 10.351, 8.741], [2.415, 1.497, 8.813], [2.415, 7.553, 8.813], [7.229, 1.497, 8.813], [7.229, 7.553, 8.813], [2.415, 4.559, 8.813], [2.415, 10.615, 8.813], [7.229, 4.559, 8.813], [7.229, 10.615, 8.813], [0.013, 1.533, 10.61], [0.011, 7.569, 10.598], [4.814, 1.54, 10.628], [4.819, 7.558, 10.6], [-0.007, 4.508, 10.624], [0.01, 10.606, 10.598], [4.814, 4.497, 10.638], [4.825, 10.6, 10.597], [1.944, 1.284, 10.69], [1.952, 7.304, 10.692], [6.75, 1.29, 10.703], [6.747, 7.304, 10.681], [1.937, 4.771, 10.708], [1.945, 10.86, 10.684], [6.748, 4.764, 10.702], [6.76, 10.869, 10.694], [3.994, 0.016, 11.399], [4.0, 6.025, 11.41], [8.815, 0.024, 11.396], [8.798, 6.043, 11.388], [2.453, 0.012, 11.409], [2.459, 6.041, 11.421], [7.276, 0.021, 11.416], [7.258, 6.042, 11.41], [2.39, 3.026, 11.51], [2.419, 9.086, 11.458], [7.209, 3.026, 11.52], [7.225, 9.085, 11.454], [4.337, 3.008, 11.873], [4.397, 9.08, 11.694], [9.164, 2.982, 11.804], [9.207, 9.095, 11.697], [1.947, 0.016, 12.876], [1.968, 6.053, 12.893], [6.792, 0.024, 12.89], [6.754, 6.045, 12.879], [-0.015, 0.025, 13.2], [0.012, 6.09, 13.163], [4.84, -0.032, 13.164], [4.793, 6.045, 13.22], [0.031, 3.07, 13.268], [0.038, 9.096, 13.177], [4.841, 2.989, 13.334], [4.856, 9.088, 13.174], [1.575, 3.026, 13.28], [1.585, 9.099, 13.237], [6.382, 3.057, 13.325], [6.404, 9.084, 13.233], [4.401, 1.674, 14.037], [4.319, 7.818, 13.869], [9.136, 1.848, 14.086], [9.14, 7.818, 13.858], [4.26, 4.21, 14.106], [4.336, 10.367, 13.855], [9.154, 4.376, 13.9], [9.139, 10.371, 13.868], [2.462, 1.486, 13.949], [2.44, 7.591, 13.943], [7.237, 1.519, 14.017], [7.27, 7.568, 13.915], [2.376, 4.558, 14.004], [2.456, 10.61, 13.939], [7.265, 4.581, 13.984], [7.265, 10.604, 13.949], [12.454, 6.474, 16.66], [8.203, 5.257, 16.625], [13.57, 16.046, 16.369], [11.416, 9.262, 16.662], [7.171, 7.911, 16.712], [10.397, 11.903, 16.631], [15.65, 10.493, 16.633], [9.276, 14.431, 16.308], [14.55, 13.36, 16.331], [14.003, 8.511, 16.576], [9.829, 7.23, 16.531], [15.222, 5.904, 16.556], [12.986, 11.29, 16.571], [8.711, 9.95, 16.562], [11.911, 13.984, 16.608], [7.495, 12.558, 16.58], [10.8, 16.596, 16.573], [6.629, 15.301, 16.582], [14.379, 7.11, 18.782], [10.111, 5.791, 18.77], [15.48, 16.54, 18.787], [13.317, 9.817, 18.771], [9.029, 8.477, 18.753], [12.242, 12.518, 18.81], [7.958, 11.15, 18.795], [11.178, 15.199, 18.82], [6.898, 13.87, 18.811], [11.713, 7.787, 18.838], [7.446, 6.434, 18.865], [12.825, 5.052, 18.792], [10.626, 10.496, 18.847], [15.954, 9.146, 18.855], [9.545, 13.193, 18.757], [14.896, 11.878, 18.764], [8.556, 15.838, 18.738], [13.879, 14.533, 18.702], [11.993, 6.346, 21.015], [7.714, 5.0, 21.015], [13.063, 15.766, 21.015], [10.924, 9.037, 21.015], [16.273, 7.692, 21.015], [9.854, 11.729, 21.015], [15.203, 10.383, 21.015], [8.784, 14.421, 21.015], [14.133, 13.075, 21.015], [13.598, 8.364, 21.015], [9.319, 7.019, 21.015], [14.668, 5.673, 21.015], [12.528, 11.056, 21.015], [8.249, 9.71, 21.015], [11.458, 13.748, 21.015], [7.179, 12.402, 21.015], [10.389, 16.439, 21.015], [15.738, 15.094, 21.015], [13.677, 6.875, 23.231], [9.398, 5.53, 23.231], [14.747, 16.296, 23.231], [12.607, 9.567, 23.231], [8.328, 8.221, 23.231], [11.537, 12.258, 23.231], [7.258, 10.913, 23.231], [10.468, 14.95, 23.231], [15.817, 13.604, 23.231], [11.002, 7.548, 23.231], [16.352, 6.202, 23.231], [12.072, 4.857, 23.231], [9.933, 10.24, 23.231], [15.282, 8.894, 23.231], [8.863, 12.931, 23.231], [14.212, 11.586, 23.231], [7.793, 15.623, 23.231], [13.142, 14.277, 23.231]]}, "structure_relaxed_by_DFT": {"cell_angstrom": [[9.628, 0.0, 0.0], [0.0, 12.112, 0.0], [0.0, 0.0, 28.731]], "elements": ["Li", "Li", "Li", "Li", "Li", "Li", "Li", "Li", "O", "O", "O", "O", "O", "O", "O", "O", "O", "O", "O", "O", "P", "P", "P", "P", "Li", "Li", "Li", "Li", "O", "O", "O", "O", "O", "O", "O", "O", "Li", "Li", "Li", "Li", "P", "P", "P", "P", "O", "O", "O", "O", "O", "O", "O", "O", "O", "O", "O", "O", "Li", "Li", "Li", "Li", "Li", "Li", "Li", "Li", "Li", "Li", "Li", "Li", "Li", "Li", "Li", "Li", "O", "O", "O", "O", "O", "O", "O", "O", "O", "O", "O", "O", "P", "P", "P", "P", "Li", "Li", "Li", "Li", "O", "O", "O", "O", "O", "O", "O", "O", "Li", "Li", "Li", "Li", "P", "P", "P", "P", "O", "O", "O", "O", "O", "O", "O", "O", "O", "O", "O", "O", "Li", "Li", "Li", "Li", "Li", "Li", "Li", "Li", "Cu", "Cu", "Cu", "Cu", "Cu", "Cu", "Cu", "Cu", "Cu", "Au", "Au", "Au", "Au", "Au", "Au", "Au", "Au", "Au", "Cu", "Cu", "Cu", "Cu", "Cu", "Cu", "Cu", "Cu", "Cu", "Au", "Au", "Au", "Au", "Au", "Au", "Au", "Au", "Au", "Cu", "Cu", "Cu", "Cu", "Cu", "Cu", "Cu", "Cu", "Cu", "Au", "Au", "Au", "Au", "Au", "Au", "Au", "Au", "Au", "Cu", "Cu", "Cu", "Cu", "Cu", "Cu", "Cu", "Cu", "Cu", "Au", "Au", "Au", "Au", "Au", "Au", "Au", "Au", "Au"], "positions_angstrom": [[0.079, 1.494, 5.554], [0.079, 7.551, 5.554], [4.893, 1.494, 5.554], [4.893, 7.551, 5.554], [0.078, 4.559, 5.559], [0.078, 10.615, 5.559], [4.892, 4.559, 5.559], [4.892, 10.615, 5.559], [1.936, 1.28, 5.5], [1.936, 7.336, 5.5], [6.75, 1.28, 5.5], [6.75, 7.336, 5.5], [1.937, 4.775, 5.501], [1.937, 10.831, 5.501], [6.751, 4.775, 5.501], [6.751, 10.831, 5.501], [3.994, 0.001, 6.161], [3.994, 6.057, 6.161], [8.808, 0.001, 6.161], [8.808, 6.057, 6.161], [2.44, 12.112, 6.186], [2.44, 6.056, 6.186], [7.254, 12.112, 6.186], [7.254, 6.056, 6.186], [2.407, 3.028, 6.254], [2.407, 9.084, 6.254], [7.221, 3.028, 6.254], [7.221, 9.084, 6.254], [4.375, 3.028, 6.551], [4.375, 9.084, 6.551], [9.189, 3.028, 6.551], [9.189, 9.084, 6.551], [1.975, 12.112, 7.674], [1.975, 6.055, 7.674], [6.789, 12.112, 7.674], [6.789, 6.055, 7.674], [0.003, 12.112, 7.948], [0.003, 6.056, 7.948], [4.818, 12.112, 7.948], [4.818, 6.056, 7.948], [0.051, 3.028, 8.024], [0.051, 9.084, 8.024], [4.865, 3.028, 8.024], [4.865, 9.084, 8.024], [1.588, 3.029, 8.049], [1.588, 9.085, 8.049], [6.402, 3.029, 8.049], [6.402, 9.085, 8.049], [4.346, 1.761, 8.741], [4.346, 7.818, 8.741], [9.16, 1.761, 8.741], [9.16, 7.818, 8.741], [4.346, 4.295, 8.741], [4.346, 10.351, 8.741], [9.16, 4.295, 8.741], [9.16, 10.351, 8.741], [2.415, 1.497, 8.813], [2.415, 7.553, 8.813], [7.229, 1.497, 8.813], [7.229, 7.553, 8.813], [2.415, 4.559, 8.813], [2.415, 10.615, 8.813], [7.229, 4.559, 8.813], [7.229, 10.615, 8.813], [0.015, 1.541, 10.609], [0.014, 7.574, 10.604], [4.821, 1.546, 10.622], [4.822, 7.561, 10.603], [-0.003, 4.506, 10.622], [0.016, 10.607, 10.6], [4.816, 4.498, 10.635], [4.83, 10.601, 10.595], [1.943, 1.287, 10.682], [1.955, 7.307, 10.69], [6.754, 1.294, 10.695], [6.749, 7.304, 10.677], [1.935, 4.776, 10.704], [1.945, 10.864, 10.682], [6.743, 4.766, 10.692], [6.764, 10.875, 10.689], [3.998, 0.022, 11.378], [4.003, 6.024, 11.408], [8.823, 0.029, 11.387], [8.8, 6.039, 11.376], [2.456, 0.018, 11.402], [2.46, 6.044, 11.42], [7.281, 0.027, 11.41], [7.258, 6.04, 11.405], [2.397, 3.03, 11.497], [2.425, 9.089, 11.46], [7.214, 3.032, 11.512], [7.239, 9.089, 11.447], [4.341, 3.007, 11.853], [4.403, 9.082, 11.672], [9.162, 2.987, 11.788], [9.221, 9.1, 11.692], [1.956, 0.024, 12.87], [1.967, 6.06, 12.889], [6.799, 0.035, 12.882], [6.754, 6.045, 12.871], [-0.009, 0.024, 13.194], [0.004, 6.087, 13.159], [4.848, -0.024, 13.141], [4.792, 6.057, 13.227], [0.033, 3.077, 13.249], [0.042, 9.096, 13.177], [4.846, 2.996, 13.313], [4.862, 9.101, 13.156], [1.578, 3.037, 13.249], [1.591, 9.103, 13.242], [6.386, 3.064, 13.305], [6.412, 9.089, 13.211], [4.404, 1.68, 14.014], [4.317, 7.839, 13.853], [9.149, 1.845, 14.06], [9.135, 7.816, 13.842], [4.252, 4.21, 14.078], [4.35, 10.388, 13.819], [9.144, 4.37, 13.892], [9.139, 10.371, 13.864], [2.447, 1.499, 13.964], [2.437, 7.597, 13.961], [7.24, 1.524, 14.022], [7.252, 7.567, 13.914], [2.361, 4.562, 13.996], [2.469, 10.62, 13.944], [7.25, 4.584, 14.001], [7.261, 10.614, 13.953], [12.491, 6.468, 16.596], [8.244, 5.281, 16.56], [13.58, 16.074, 16.282], [11.48, 9.288, 16.606], [7.23, 7.928, 16.663], [10.497, 11.894, 16.551], [15.72, 10.458, 16.569], [9.315, 14.381, 16.185], [14.541, 13.438, 16.162], [14.055, 8.499, 16.545], [9.903, 7.235, 16.501], [15.276, 5.892, 16.543], [13.076, 11.303, 16.556], [8.771, 9.977, 16.537], [11.945, 13.992, 16.604], [7.481, 12.576, 16.575], [10.828, 16.577, 16.583], [6.664, 15.306, 16.576], [14.445, 7.124, 18.742], [10.183, 5.824, 18.742], [15.578, 16.557, 18.772], [13.398, 9.846, 18.731], [9.093, 8.496, 18.704], [12.338, 12.541, 18.78], [8.039, 11.177, 18.759], [11.286, 15.209, 18.81], [7.008, 13.903, 18.799], [11.775, 7.819, 18.762], [7.504, 6.462, 18.795], [12.903, 5.071, 18.721], [10.675, 10.522, 18.776], [16.007, 9.167, 18.793], [9.62, 13.215, 18.658], [14.978, 11.904, 18.678], [8.654, 15.867, 18.656], [13.971, 14.554, 18.612], [11.928, 6.321, 20.93], [7.649, 4.975, 20.93], [12.998, 15.742, 20.93], [10.859, 9.013, 20.93], [16.208, 7.667, 20.93], [9.789, 11.704, 20.93], [15.138, 10.359, 20.93], [8.719, 14.396, 20.93], [14.068, 13.05, 20.93], [13.533, 8.34, 20.93], [9.254, 6.994, 20.93], [14.603, 5.648, 20.93], [12.463, 11.032, 20.93], [8.184, 9.686, 20.93], [11.394, 13.723, 20.93], [7.114, 12.377, 20.93], [10.324, 16.415, 20.93], [15.673, 15.069, 20.93], [13.612, 6.851, 23.146], [9.333, 5.505, 23.146], [14.682, 16.271, 23.146], [12.542, 9.542, 23.146], [8.263, 8.196, 23.146], [11.472, 12.234, 23.146], [7.193, 10.888, 23.146], [10.403, 14.926, 23.146], [15.752, 13.58, 23.146], [10.938, 7.524, 23.146], [16.286, 6.178, 23.146], [12.007, 4.832, 23.146], [9.868, 10.215, 23.146], [15.217, 8.869, 23.146], [8.798, 12.907, 23.146], [14.147, 11.561, 23.146], [7.728, 15.598, 23.146], [13.077, 14.253, 23.146]]}, "run_times": ["search of a film's placings with PET-MAD (200 atoms): 180 s on 16 vCPUs (AMD EPYC).", "r²SCAN+rVV10 relaxation of a slab, 5 runs (72 to 200 atoms): 62 to 669 s each on 16 vCPUs (AMD EPYC, Intel Xeon).", "r²SCAN+rVV10 levels of a slab (200 atoms): 194 s on 16 vCPUs (Intel Xeon)."]}